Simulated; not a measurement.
{"formula": "Zr6AgC4", "space_group": "Cmcm", "property": "relaxed structure and formation energy", "method": {"name": "r²SCAN", "program": "dft", "known_error": "On alloys and other crystals with few anions or none in our tests, it missed measured formation enthalpies by 0.05 eV per atom and volumes by 1.5% on average. Its competing phases and elements may have used any of our builds. Put on one zero, their energies agreed within 0.13 meV per atom in nine of ten, but about one magnetic run in fifty ended in another state."}, "notes": ["A learned potential took the relaxation's first steps, and DFT finished it. No distortion of lower symmetry was looked for, except any that an order of spins or orbitals brings, so the crystal may be unstable against one.", "The hull is built from a list of measured and predicted phases of these elements, in the same method. Most of those were relaxed by a learned potential and then loosely by DFT, which in a few left the potential's cell as it was.", "In our tests the cohesive energies of 22 transition metals missed by 0.4 eV per atom on average, and a compound carries its elements' errors in proportion.", "The states at the Fermi level are averaged over about 0.1 eV.", "A label such as Zr1 counts that element's sites, in the structure's order.", "The formation energy is relative to ω-Zr (lower in r²SCAN than its usual form), fcc Ag and graphite.", "Our list of phases has no other structure of this formula, so none was compared."], "structure": {"cell": {"a": 3.38, "b": 11.279, "c": 17.851}, "sites": [["Zr", "4a", 0, 0, 0], ["Zr", "4c", 0, 0.1464, 0.25], ["Zr", "8f", 0, 0.2754, 0.5769], ["Zr", "8f", 0, 0.463, 0.1483], ["Ag", "4c", 0, 0.839, 0.25], ["C", "8f", 0, 0.0892, 0.1217], ["C", "8f", 0, 0.3609, 0.0392]], "relaxed_in": "r²SCAN", "before_relaxation": {"source": "a calculated one from the Alexandria database", "space_group": "Cmcm", "cell": {"a": 3.391, "b": 11.315, "c": 17.94}, "sites": [["Zr", "4a", 0, 0, 0], ["Zr", "4c", 0, 0.1451, 0.25], ["Zr", "8f", 0, 0.275, 0.5767], ["Zr", "8f", 0, 0.4631, 0.1474], ["Ag", "4c", 0, 0.8391, 0.25], ["C", "8f", 0, 0.0899, 0.1219], ["C", "8f", 0, 0.3608, 0.0391]]}}, "values": {"formation_energy_eV_per_atom": -0.775, "energy_above_hull_meV_per_atom": 32, "cohesive_energy_eV_per_atom": 6.91, "band_gap_eV": 0.0, "states_at_fermi_level_per_eV_per_atom": 0.38, "unenhanced_sommerfeld_coefficient_mJ_per_K2_per_mol_of_atoms": 0.9, "density_g_per_cm3": 6.86, "volume_Å3_per_atom": 15.47, "magnetic_order": "none", "dimensions_of_bonding": 3, "is_polar": false, "nearest_neighbours_Å": {"Zr–C": 2.26, "Zr–Ag": 2.75}, "neighbours": {"Zr1": "6 C (2 at 2.39 and 4 at 2.41 Å) and 12 Zr at 3.17 to 3.40 Å [ZrC₆ octahedron]", "Zr2": "2 C at 2.38 Å (149° apart), 3 Ag (2 at 2.75 and 1 at 3.47 Å) and 10 Zr (4 at 3.23, 2 at 3.38 and 4 at 3.63 Å)", "Zr3": "5 C (1 at 2.29, 2 at 2.38 and 2 at 2.41 Å), 12 Zr at 3.21 to 3.63 Å and 1 Ag at 3.35 Å", "Zr4": "3 C at 2.26 Å, 2 Ag at 2.85 Å and 10 Zr at 3.17 to 3.63 Å", "Ag": "9 Zr (6 at 2.75 to 2.85 and 3 at 3.35 to 3.47 Å) and 2 Ag at 3.38 Å", "C1 and C2": "6 Zr at 2.26 to 2.41 Å"}, "lowest_mixture_of_other_formulas": [{"formula": "Zr6C5", "space_group": "C2/m", "share_of_atoms": 0.667, "formation_energy_eV_per_atom": -0.975, "structure_is_from": "Alexandria"}, {"formula": "ZrAg", "space_group": "P4/nmm", "share_of_atoms": 0.182, "formation_energy_eV_per_atom": -0.123, "structure_is_from": "the Materials Project"}, {"formula": "Zr3C2", "space_group": "Fddd", "share_of_atoms": 0.151, "formation_energy_eV_per_atom": -0.885, "structure_is_from": "OQMD"}], "energy_above_that_mixture_meV_per_atom": 32}, "notes_on_the_results": {"notes": ["Through its 2 to 6 C, each Zr shares edges with 0 to 12 Zr, and corners with 6 to 10 Zr (Zr–C–Zr 88 to 179°). That count leaves out Ag.", "No lower state came from starting with parallel spins."]}, "run_times": {"relaxation_and_ground_state": ["The learned potential PET-MAD, first guess at the structure, which DFT may not use (22 atoms): 14 s on 4 vCPUs (AMD EPYC).", "r²SCAN single point, 2 runs (22 atoms): 20 s (96 k-points, light settings) and 90 s (40 k-points, spin-polarised) on 4 vCPUs (Intel Xeon).", "r²SCAN single point, 3 runs (22 atoms): from 10 s to 26 s (both of those: 96 k-points, spin-polarised, light settings) on 16 vCPUs, summing to 51 s.", "r²SCAN relaxation (22 atoms, 160 k-points, 5 steps): 39 s on 16 vCPUs (Intel Xeon).", "r²SCAN single point with band energies (22 atoms, 160 k-points, bands at 143 k-points): 71 s on 16 vCPUs (Intel Xeon).", "Together these used 51 vCPU-minutes."]}}